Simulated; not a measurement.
{"formula": "Pd2V2O7", "space_group": "C2/c", "property": "elastic stiffness", "method": {"name": "r²SCAN, from the stresses under small strains with the atoms relaxed, at 0 K", "program": "dft", "known_error": "In our tests of r²SCAN on semiconductors and insulators without moments, the bulk modulus was typically 6% from the measured one (167 crystals), and the shear modulus 4%, mostly too high (57)."}, "notes": ["The remaining notes are on the crystal's structure and ground state.", "In our tests on compounds of Rh, Ir, Pd, Pt or Au with oxygen or a halogen, the gap in r²SCAN was typically 30 to 50% narrower than HSE06's, which may itself be too wide."], "caution": "Some of these results are doubtful; see the notes after them.", "structure": {"cell": {"a": 8.408, "b": 8.112, "c": 10.348, "beta": 97.89}, "sites": [["Pd", "8f", 0.2102, 0.0666, 0.4925], ["V", "8f", 0.1924, 0.2718, 0.7811], ["O", "4e", 0, 0.6335, 0.25], ["O", "8f", 0.1693, 0.0888, 0.8487], ["O", "8f", 0.1855, 0.1063, 0.1206], ["O", "8f", 0.2362, 0.2572, 0.3712]], "relaxed_in": "r²SCAN", "starting_structure": "a calculated one from the Alexandria database"}, "values": {"bulk_modulus_GPa": null, "shear_modulus_GPa": null, "young_modulus_GPa": null, "poisson_ratio": null, "elastically_stable": null, "elastic_constants_GPa": null, "density_g_per_cm3": 4.05}, "ground_state": {"method": "r²SCAN", "program": "dft", "energy_above_hull_meV_per_atom": 51, "magnetic_order": "none"}, "notes_on_the_results": {"notes": ["A strain of about 1% moves atoms by up to 0.17 Å, too far for the stresses to be taken as linear in it, so there are no reliable elastic constants. The crystal is very soft along that motion, or unstable. Atoms of the site O3, counting that element's sites in the structure's order, move furthest, one of them roughly along a, under the strain ε₂ = −1%, ε₄ = +1.5% (x along a and y in the plane of a and b).", "A linear fit to the stresses all the same gives, in GPa, C₁₁ = 20.7, C₁₂ = −8.9, C₁₃ = 7.6, C₂₂ = 77.4, C₂₃ = 36.0, C₃₃ = 128, C₄₄ = 31.4, C₅₅ = 2.6, C₆₆ = 4.6, C₁₅ = −0.9, C₂₅ = −2.2, C₃₅ = −9.3, C₄₆ = −2.7 (atoms relaxed under strains of about 1%, x along a and y in the plane of a and b). Hill's mean of those gives a bulk modulus of 22.7 GPa and a shear modulus of 13.1 GPa. These numbers may be far off, and don't count as results."]}, "run_times": {"this_property": ["r²SCAN relaxation in a fixed cell for the elastic constants, 8 runs (22 atoms, 50 k-points): from 14 s (5 steps) to 35 s (8 steps) on 16 vCPUs (AMD EPYC), summing to 3.0 min."]}}